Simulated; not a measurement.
{"formula": "Ti2AlC", "space_group": "P6_3/mmc", "property": "sound speeds, the Debye temperature, and rough estimates of the thermal conductivity", "method": {"name": "Christoffel's equation for sound, starting from the crystal as relaxed in vdW-DF3-opt2", "program": "VASP 6.6.1", "run_in": "vdW-DF3-opt2", "by_quantity": ["Debye temperature, longitudinal speed of sound, transverse speed of sound: vdW-DF3-opt2, from the elastic constants"], "in_general": "The elastic constants, from strained cells in the ground state's own method, give the speeds and the Debye temperature. Cahill's model gives the conductivity of a glass, and Slack's formula a rough one for the crystal, with no scattering calculated and the anharmonicity guessed from Poisson's ratio. In our test on 51 measured crystals, with r²SCAN's elastic constants, Slack's was typically off by a factor of 2.6, either way. The ground state's own program gives the stresses. Our own scripts fit the elastic constants to them, and apply the published formulas."}, "structure": {"cell": {"a": 3.052, "c": 13.645}, "sites": [["Ti", "4f", "1/3", "2/3", 0.5837], ["Al", "2c", "1/3", "2/3", 0.25], ["C", "2a", 0, 0, 0]], "relaxed_in": "vdW-DF3-opt2", "starting_structure": "a calculated one from the Materials Project"}, "values": {"longitudinal_sound_speed_of_a_polycrystal_in_km/s": 8.56, "shear_sound_speed_of_a_polycrystal_in_km/s": 5.36, "Debye_mean_of_the_sound_speeds_in_km/s": 5.9, "highest_sound_speed_in_any_direction_in_km/s": 8.74, "lowest_sound_speed_in_any_direction_in_km/s": 5.27, "acoustic_impedance_of_a_polycrystal_in_MRayl": 34.8, "Debye_temperature_from_the_elastic_constants_in_K": 733, "least_lattice_thermal_conductivity_at_300_K_by_Cahill's_model_in_W/(m_K)": 1.38, "lattice_thermal_conductivity_at_300_K_by_Slack's_formula_in_W/(m_K)": null}, "notes_on_the_results": {"notes": ["Sound, from the elastic constants by VASP's vdW-DF3-opt2: in a polycrystal 8.56 km/s lengthwise and 5.36 in shear, from a bulk modulus of 142 GPa, a shear modulus of 117 GPa and a density of 4.06 g/cm³. Its acoustic impedance is 34.8 MRayl.", "The three waves' speeds in km/s are 8.74, 5.50 and 5.27 along a; 8.28, 5.27 and 5.27 along c. Over all directions they range from 5.27 to 8.74.", "Debye temperature: 733 K, from a mean speed of 5.90 km/s, which is over the single crystal's directions and weights the slowest waves most.", "Cahill's model gives 1.38 W/(m K) at 300 K for the conductivity that its lattice would have as a glass, which is roughly the least that it could have.", "In vdW-DF3-opt2 it is a metal, whose electrons carry and scatter heat, so Slack's estimate is left out."]}, "run_times": {"this_calculation": ["The learned potential PET-OMat, finite-difference Hessian to precondition DFT's relaxation, 4 runs (8 atoms): 6 s each on 4 vCPUs (AMD EPYC), summing to 24 s.", "VASP, vdW-DF3-opt2 relaxation in a fixed cell for the elastic constants, 4 runs (8 atoms, 2,420 k-points): from 4.1 min (2 steps) to 23 min (3 steps) on 16 vCPUs, summing to 55 min.", "Together these used 15 vCPU-hours."]}}